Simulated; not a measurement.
{"title": "ClF₃ breaking the Si–O back bond of (*O)₃SiF, on α-cristobalite SiO₂(101) with 4.9 F per nm²", "sort": "cleavage of a back bond", "process": "chemical etching, by neutral molecules or atoms in a vacuum, with no ions, light or solvent", "equation": "(*O)₃SiF + ClF₃(g) → (*O)₂SiF₂ + *OClF₂", "notation": "A star marks an atom that is bound to the rest of the solid, a dot a dangling bond, and (g) one molecule or atom in the gas.", "surface": "α-cristobalite SiO₂(101) with 4.9 F per nm².", "molecules": ["ClF₃, chlorine trifluoride"], "series": [{"series": "A molecule breaks one of a surface atom's bonds (the proton's relay: none; the surface: α-cristobalite SiO₂(101) with 4.9 F per nm²; the site: 1; the bond: to *O (a back bond); the atom's end groups: F; the atom's bonds to the solid: 3)", "what_changes": "the etchant", "here": "ClF₃"}, {"series": "A molecule breaks one of a surface atom's bonds (the etchant: ClF₃; the proton's relay: none; the atom's end groups: F; the atom's bonds to the solid: 3; the kind of bond: one to the solid)", "what_changes": "the surface and its site, and where an atom has unlike bonds the one that breaks", "here": "α-cristobalite SiO₂(101) with 4.9 F per nm²; site 1; (*O)₃SiF; bond to *O (a back bond)"}, {"series": "A molecule breaks one of a surface atom's bonds (the etchant: ClF₃; the proton's relay: none; the surface: α-cristobalite SiO₂(101) with 4.9 F per nm²; the site: 1; the atom's end groups at first: F; the kind of bond: one to the solid; the earlier steps' gas: HF)", "what_changes": "the number of earlier steps on that atom", "here": "0, (*O)₃SiF, bond to *O (a back bond)"}], "method": {"slab": "The slab was cut from the bulk crystal, with two sheets of tetrahedra. Its lowest layers are held at the bulk's places, and their cut bonds are capped with H. Its top was annealed with the learned potential PET-MAD-S 1.6, and r²SCAN+rVV10 then chose among several forms. For this record DFT relaxed all but the 40 held atoms of the slab's 104 (Si₃₂H₈O₅₆F₈), in a periodic cell of 12.86 by 12.86 Å at 99° (1.63 nm²) that is 25 Å high. The cell's sides and the held atoms' places were set beforehand, with our DFT code, another plane-wave PAW code.", "dft": "Plane-wave PAW DFT in VASP 6.6.1, with a cutoff of 500 eV, the Γ point alone, Gaussian smearing of 0.01 eV and a dipole correction. Each gas is one molecule in a box, at the same cutoff. The PAW datasets are VASP's Cl_h, F_GW_new, H_GW, O_GW_new and Si, whose projectors are applied in real space on slabs. Structures were converged on r²SCAN+rVV10's own forces, to 0.03 eV/Å unless a doubt says otherwise, by our optimiser, in which a learned potential only chooses the next point. Each energy is then a single point from a fresh start, with its total moment held at a whole number. Where a closed shell on a slab had orbitals that polarise easily, or a narrow gap, a start with opposed moments was tried too, and a triplet if that won, if the gap was narrow or, in r²SCAN+rVV10, if one atom had filled and empty levels close together. A molecule with a small gap was tried at other total moments. Other methods began from r²SCAN+rVV10's moments, and on a slab kept an open shell's total. The lowest state is given, and that search can miss a lower one. The values in HSE06-D3(BJ), rev-vdW-DF2 and RPBE are such single points on r²SCAN+rVV10's structures, and not those methods' own minima or saddles. RPBE has no dispersion term, so can put a state that dispersion binds, as it does a large adsorbed molecule, far too high. Short launches in RPBE start each run, seed its spins, and print the charges of r²SCAN+rVV10's orbitals, which they then hold still. Their energies and forces, of which VASP can warn, aren't used. HSE06's exact exchange is on VASP's coarser grid (PRECFOCK = Fast), which by an estimate puts about 1% of such cases off by 0.02 to 0.05 eV, or over 10% of a small value.", "search": "Paths were searched with the potential PET-MAD (PET-MAD-S 1.6, learned from r²SCAN without spin), with D3(BJ) added. From 6 choices of reacting atoms it relaxed 112 poses with the bonds half made, tried to climb from 16 of them to saddles, and drove the bonds from 10 other starts, and found 13 paths, repeats included. 3 of the lowest paths were then tried in DFT. The record gives one that runs downhill from the gas if there is one, and otherwise the lowest, preferring those without side reactions. Each saddle has a negative curvature in DFT, and was followed down on both sides. A lower path, or another reaction altogether, may exist. Any barrier between the gas and the path's start wasn't searched for in DFT. Beside those counts, a second search from 34 new starts, with another learned potential, offered DFT two further paths. Paths that begin after some other reaction were refused. That was so for 3 of the first search's tries, so another reaction may come first. The lowest product was also sought by a second search, from new starts.", "clusters": "A value “on a cluster” is the slab's in HSE06-D3(BJ), plus the named method's less HSE06-D3(BJ)'s on H5ClF4O3Si2, which is cut from each structure around the reacting atoms, with H on its 5 cut bonds. A gas is its own cluster. Those runs are PySCF's, all-electron and scalar-relativistic (X2C), with density fitting and no counterpoise correction. The functionals are in x2c-TZVPPall with added diffuse functions, and the VV10 and rVV10 terms are evaluated on densities that were converged without them. CCSD(T) is on restricted Hartree–Fock orbitals in x2c-TZVPPall, with a frozen core, and without the empty natural orbitals that MP2 and HSE06 hardly fill. MP2 adds those orbitals and the step to x2c-QZVPPall with diffuse functions, without extrapolating. Whatever the cluster leaves out, such as most of a molecule's binding by dispersion, stays the hybrid's. As a test of the cut, the change from r²SCAN+rVV10 to HSE06-D3(BJ) in the barrier differs by 0.05 eV between cluster and slab, or 7% of that value. In six steps of deposition, ωB97M-V's values on a cluster lay a mean 0.07 eV (6%) from its values on the whole slab in our DFT code, mostly binding more, and 0.19 eV (25%) for one adsorption.", "zero_point_terms": "They are harmonic, from the vibrations of 10 atoms at and around the reacting bonds, with all the others held. DFT's are from central differences of 0.03 Å, which soften the turning of an X–H, so that a free H₂'s or HF's reads up to about 200i cm⁻¹. "}, "known_errors": ["Where 17 saddles from the same search were set against experiments, mostly for small molecules on silicon and metals, r²SCAN+rVV10's energy from the gas was off by 0.38 eV on average (70% of their mean size), and too low in 16. Against seven measured activation energies of eliminations from silanes, halodisilanes and germanes in the gas, r²SCAN+rVV10 with zero-point terms was off by 0.18 eV on average (8%), and missed our mark on the changes between like reactions (0.28 eV off, or about 100% of their mean size). On those molecules ωB97M-V (7%) and CCSD(T) (5%) met our marks. The highest step of one atom's removal didn't predict the measured activation energies of eight whole etches of Si and SiO₂, and missed our mark. Three of those, all by halogens or their atoms, had a stage for which no path to a stable product was found, and the other five were off by 0.8 eV on average (about 80%). These checks, and any counts of repeated searches, are from calculations in our DFT code, another code. The quickest 26 of 28 steps that were searched afresh in both codes had the same sort of outcome, though in one a search found only a part of the path. Their r²SCAN+rVV10 barriers and other energies differed by a mean 0.018 eV (under 2%), and by at most 0.05 eV but for two reaction energies (0.13 and 0.28 eV), whose searches probably found different products. The other 2 weren't compared.", "In a random 44 steps with a whole barrier, a harder search from another seed moved that by a mean 0.04 eV (3%), and lowered no highest saddle by over 0.05 eV, but in two it found only a barrier 0.3 or 0.5 eV (5 or 48%) higher. Of eight with a partial or stray path, it lowered one by 1.05 eV (75% of those barriers' mean). Of 11 with no barrier, it gave a saddle in one. ", "Energies are electronic ones, extrapolated to no smearing, with no zero-point, thermal or entropy terms and no spin–orbit coupling. They hold for this slab and coverage, and the slab's size wasn't varied for this case."], "doubts": ["In this step both of the molecule's halves form new bonds. A step in which one atom is taken and the rest escapes as a radical wasn't searched, and may be easier."], "reacting_bonds": {"mechanism_searched": "The reacting Si atom gains F, and the O atom from which it parts gains ClF₂.", "site_and_mechanism": "directly", "bonds_to_form": ["Si81–F106", "O85–Cl105"], "bonds_to_break": ["F106–Cl105", "Si81–O85"]}, "outcome": "One saddle was found on the path.", "values": [{"quantity": "barrier", "definition": "The energy of the saddle less that of the adsorbed complex. The path itself starts 0.05 eV above the latter, and no barrier between those two was calculated.", "eV": {"r²SCAN+rVV10": 0.78, "CCSD(T) on a cluster": 1.04, "HSE06-D3(BJ)": 0.97, "rev-vdW-DF2": 0.71, "RPBE": 0.99, "ωB97M-V on a cluster": 1.03}, "agreement": "The slab's 3 methods with dispersion span 0.26 eV, or 33% of r²SCAN+rVV10's value.", "zero_point_term_to_add_eV": {"r²SCAN+rVV10": 0.0}}, {"quantity": "saddle's energy from the gas", "definition": "The energy of the saddle less that of the reactants apart. It's negative where the saddle lies below the gas's level.", "eV": {"r²SCAN+rVV10": 0.41, "CCSD(T) on a cluster": 0.82, "HSE06-D3(BJ)": 0.74, "rev-vdW-DF2": 0.42, "RPBE": 1.18, "ωB97M-V on a cluster": 0.8}, "agreement": "The slab's 3 methods with dispersion agree on the sign, and span 0.33 eV, or 80% of r²SCAN+rVV10's value. RPBE, without dispersion, has the same sign as r²SCAN+rVV10.", "zero_point_term_to_add_eV": {"r²SCAN+rVV10": 0.02}}, {"quantity": "reverse barrier", "definition": "The energy of the saddle less that of the path's end.", "eV": {"r²SCAN+rVV10": 0.17, "CCSD(T) on a cluster": 0.43, "HSE06-D3(BJ)": 0.26, "rev-vdW-DF2": -0.01, "RPBE": -0.09, "ωB97M-V on a cluster": 0.33}, "agreement": "The slab's 3 methods with dispersion lie on both sides of zero, and span 0.27 eV, or 159% of r²SCAN+rVV10's value. RPBE, without dispersion, has the opposite sign to r²SCAN+rVV10.", "zero_point_term_to_add_eV": {"r²SCAN+rVV10": -0.02}}, {"quantity": "largest rise", "definition": "Each method's own largest rise from one state to a later one, between the reactants and the products, among the states that it calculated. In r²SCAN+rVV10 it's from the adsorbed complex to the saddle.", "eV": {"r²SCAN+rVV10": 0.78, "CCSD(T) on a cluster": 1.04, "HSE06-D3(BJ)": 0.97, "rev-vdW-DF2": 0.71, "RPBE": 1.27, "ωB97M-V on a cluster": 1.03}, "agreement": "The slab's 3 methods with dispersion span 0.26 eV, or 33% of r²SCAN+rVV10's value.", "zero_point_term_to_add_eV": {"r²SCAN+rVV10": 0.0}}, {"quantity": "adsorption energy", "definition": "The energy of the adsorbed complex less that of the reactants apart. It's negative where the gas binds, before it reacts. Only places near the reacting sites were searched.", "eV": {"r²SCAN+rVV10": -0.37, "CCSD(T) on a cluster": -0.22, "HSE06-D3(BJ)": -0.23, "rev-vdW-DF2": -0.29, "RPBE": 0.2, "ωB97M-V on a cluster": -0.23}, "agreement": "The slab's 3 methods with dispersion agree on the sign, and span 0.14 eV, or 38% of r²SCAN+rVV10's value. RPBE, without dispersion, has the opposite sign to r²SCAN+rVV10.", "zero_point_term_to_add_eV": {"r²SCAN+rVV10": 0.02}}, {"quantity": "reaction energy", "definition": "The energy of the path's end less that of the reactants apart. It's negative where the step releases energy. The product is the minimum in which this path ends, and may not be the lowest.", "eV": {"r²SCAN+rVV10": 0.25, "CCSD(T) on a cluster": 0.39, "HSE06-D3(BJ)": 0.47, "rev-vdW-DF2": 0.42, "RPBE": 1.27, "ωB97M-V on a cluster": 0.46}, "agreement": "The slab's 3 methods with dispersion agree on the sign, and span 0.22 eV, or 88% of r²SCAN+rVV10's value. RPBE, without dispersion, has the same sign as r²SCAN+rVV10.", "zero_point_term_to_add_eV": {"r²SCAN+rVV10": 0.03}}, {"quantity": "reaction energy to the lowest product found", "definition": "The same equation's energy, to the lowest product of a separate search over sites and conformers, which a learned potential proposed and DFT relaxed. No path to that product was calculated. This case's series take this value. Its route or site: directly. In it Si81 is bonded to F107, F101, O57 and O78; O85 is bonded to Cl105 and Si61; Cl105 is bonded to O85, F108 and F106; F107 is bonded to Si81.", "eV": {"r²SCAN+rVV10": -0.34, "HSE06-D3(BJ)": -0.05, "rev-vdW-DF2": -0.08, "RPBE": 0.95}, "agreement": "The slab's 3 methods with dispersion agree on the sign, and span 0.29 eV, or 85% of r²SCAN+rVV10's value. RPBE, without dispersion, has the opposite sign to r²SCAN+rVV10."}], "rate_constants": {"about": "log₁₀ of rates in s⁻¹ over one saddle at one site, by harmonic transition-state theory. Each takes its method's energies, and r²SCAN+rVV10's quantum vibrations of the atoms that the zero-point terms cover, with those under 50 cm⁻¹ raised to that. The spread is that of the methods with dispersion. It isn't the whole error, since tunnelling, other paths, anharmonic motion and the other atoms' entropy are left out. None is given where a barrier is too low for the theory, or from a molecule that the method binds by under 3kT. They haven't been checked against measurements, and aren't rates of growth or etching.", "tables": [{"of": "From the gas over the saddle. It's for a free site and an ideal gas at 1 Torr, and holds while adsorbed molecules mostly desorb again. None is given where they would mostly fill the site.", "rates": [{"celsius": 25, "log10_per_second": {"r²SCAN+rVV10": -7.3, "CCSD(T) on a cluster": -14.1, "HSE06-D3(BJ)": -12.8, "rev-vdW-DF2": -7.3, "RPBE": -20.3, "ωB97M-V on a cluster": -13.7}, "spread_in_decades": 6.8}, {"celsius": 250, "log10_per_second": {"r²SCAN+rVV10": -3.9, "CCSD(T) on a cluster": -7.8, "HSE06-D3(BJ)": -7.0, "rev-vdW-DF2": -3.9, "RPBE": -11.3, "ωB97M-V on a cluster": -7.6}, "spread_in_decades": 3.9}, {"celsius": 600, "log10_per_second": {"r²SCAN+rVV10": -1.9, "CCSD(T) on a cluster": -4.3, "HSE06-D3(BJ)": -3.8, "rev-vdW-DF2": -1.9, "RPBE": -6.4, "ωB97M-V on a cluster": -4.1}, "spread_in_decades": 2.4}]}, {"of": "From the adsorbed complex over the saddle. The molecule can desorb instead, so this doesn't rank gases by how readily they react.", "rates": [{"celsius": 25, "log10_per_second": {"r²SCAN+rVV10": -1.8, "CCSD(T) on a cluster": -6.2, "HSE06-D3(BJ)": -5.0, "rev-vdW-DF2": -0.5, "RPBE": null, "ωB97M-V on a cluster": -5.9}, "spread_in_decades": 5.7}, {"celsius": 250, "log10_per_second": {"r²SCAN+rVV10": 3.8, "CCSD(T) on a cluster": 1.3, "HSE06-D3(BJ)": 2.0, "rev-vdW-DF2": 4.5, "RPBE": null, "ωB97M-V on a cluster": 1.4}, "spread_in_decades": 3.2}, {"celsius": 600, "log10_per_second": {"r²SCAN+rVV10": 6.7, "CCSD(T) on a cluster": null, "HSE06-D3(BJ)": null, "rev-vdW-DF2": 7.2, "RPBE": null, "ωB97M-V on a cluster": null}}]}, {"of": "Backwards from the path's end over the saddle.", "rates": [{"celsius": 25, "log10_per_second": {"r²SCAN+rVV10": 9.8, "CCSD(T) on a cluster": 5.4, "HSE06-D3(BJ)": 8.2, "rev-vdW-DF2": null, "RPBE": null, "ωB97M-V on a cluster": 7.0}}, {"celsius": 250, "log10_per_second": {"r²SCAN+rVV10": 10.9, "CCSD(T) on a cluster": 8.4, "HSE06-D3(BJ)": 10.0, "rev-vdW-DF2": null, "RPBE": null, "ωB97M-V on a cluster": 9.3}}, {"celsius": 600, "log10_per_second": {"r²SCAN+rVV10": 11.5, "CCSD(T) on a cluster": 10.0, "HSE06-D3(BJ)": 10.9, "rev-vdW-DF2": null, "RPBE": null, "ωB97M-V on a cluster": 10.5}}]}]}, "notes": ["Where two minima follow each other on the path, the saddle between them wasn't located. They can differ in conformation or in bonding.", "Si81–O85 parted between intermediate 1 and the path's end, along a rough scan that rose by 0.01 eV at most and stayed below the highest saddle."], "states": {"about": "All of these are r²SCAN+rVV10's, unless a key names another method. An atom's number is its place in the cell, and a bonded neighbour is any atom within about 1.3 times the sum of the covalent radii, which at a saddle can be a mere contact. Energies count from the surface before the step, with any arriving gas far away. An imaginary wavenumber is from DFT's curvature along a direction that the optimiser's model gave, so its size is roughly a lower limit. A slab's gap and edges are those of the whole thin slab at its k-points, surface states and underside included, so they aren't the material's own. Where a molecule has no bound empty level, its LUMO is a state of its box. The dipole is the whole cell's, and is positive where its positive end is on top. Bader's charges are from VASP's smooth valence density, in basins that critic2 found, and in tests lay up to 0.23 e from those of our DFT code (about 6% of Si's, and 10% of H's). ", "in_order": [{"state": "the surface before the step", "is": "a minimum", "lengths_Å": {"Si81–O85": 1.61}, "bonded_neighbours_Å": {"Si81": "F101 1.57, O85 1.61, O78 1.61, O57 1.62", "O85": "Si81 1.61, Si61 1.61"}, "bader_charges_e": {"Si81": 3.26, "O85": -1.61}, "gap_eV": {"r²SCAN+rVV10": 7.07, "HSE06-D3(BJ)": 8.23}, "band_edges_from_the_vacuum_eV": {"r²SCAN+rVV10": {"highest_filled": -9.39, "lowest_empty": -2.32}, "HSE06-D3(BJ)": {"highest_filled": -10.3, "lowest_empty": -2.07}}, "dipole_e_Å": -1.08, "angles_deg": {"Si81–O85–Si61": 140}}, {"state": "the arriving gas", "is": "a molecule of ClF₃", "lengths_Å": {"F106–Cl105": 1.72}, "bonded_neighbours_Å": {"Cl105": "F107 1.61, F106 1.72, F108 1.72", "F106": "Cl105 1.72"}, "bader_charges_e": {"Cl105": 1.3, "F106": -0.47}, "homo_lumo_gap_eV": {"r²SCAN+rVV10": 3.45, "HSE06-D3(BJ)": 5.15}}, {"state": "the adsorbed complex", "is": "a minimum off the path, the lowest that was found with the gas whole, which may lie at another site", "energy_eV": -0.37, "lengths_Å": {"F106–Cl105": 1.75, "Cl105–O85": 2.73, "Cl105–Si61": 3.54}, "bonded_neighbours_Å": {"Si61": "O65 1.61, O72 1.61, O45 1.61, O85 1.62", "O85": "Si81 1.62, Si61 1.62", "Cl105": "F107 1.61, F108 1.71, F106 1.75", "F106": "Cl105 1.75"}, "bader_charges_e": {"Si61": 3.25, "O85": -1.6, "Cl105": 1.31, "F106": -0.51, "sum over the atoms from the gas": -0.03}, "gap_eV": {"r²SCAN+rVV10": 3.69, "HSE06-D3(BJ)": 5.38}, "dipole_e_Å": -1.15}, {"state": "the path's start", "is": "a minimum", "energy_eV": -0.32, "lengths_Å": {"Si81–F106": 3.3, "O85–Cl105": 2.95, "F106–Cl105": 1.75, "Si81–O85": 1.61}}, {"state": "the saddle", "is": "a saddle", "energy_eV": 0.41, "lengths_Å": {"Si81–F106": 1.74, "O85–Cl105": 2.17, "F106–Cl105": 2.08, "Si81–O85": 1.8}, "angles_deg": {"Cl105–F106–Si81": 109, "O85–Si81–F106": 82, "F106–Cl105–O85": 66, "Si81–O85–Cl105": 103}, "bonded_neighbours_Å": {"Si81": "O78 1.63, O57 1.66, O85 1.80, F101 1.63, F106 1.74", "O85": "Si61 1.64, Si81 1.80", "Cl105": "F108 1.64, F107 1.66, F106 2.08", "F106": "Si81 1.74, Cl105 2.08"}, "bader_charges_e": {"Si81": 3.28, "O85": -1.44, "Cl105": 1.26, "F106": -0.72, "sum over the atoms from the gas": -0.2}, "gap_eV": {"r²SCAN+rVV10": 3.14, "HSE06-D3(BJ)": 4.4}, "dipole_e_Å": -0.74}, {"state": "intermediate 1", "is": "a minimum", "energy_eV": 0.37, "lengths_Å": {"Si81–F106": 1.64, "O85–Cl105": 2.02, "F106–Cl105": 2.23, "Si81–O85": 1.99}}, {"state": "the path's end", "is": "a minimum", "energy_eV": 0.25, "lengths_Å": {"Si81–F106": 1.58, "O85–Cl105": 1.82, "F106–Cl105": 2.51, "Si81–O85": 2.87}, "bonded_neighbours_Å": {"Si81": "F101 1.58, F106 1.58, O57 1.60, O78 1.61", "O85": "Si61 1.62, Cl105 1.82", "Cl105": "F108 1.63, F107 1.72, O85 1.82", "F106": "Si81 1.58"}, "bader_charges_e": {"Si81": 3.27, "O85": -1.19, "Cl105": 1.23, "F106": -0.82, "sum over the atoms from the gas": -0.43}, "gap_eV": {"r²SCAN+rVV10": 3.35, "HSE06-D3(BJ)": 4.96}, "dipole_e_Å": -1.09}]}, "structures": {"about": "Positions in Å of the reacting groups and the atoms that hold them, with the vacuum along +z. The minima and saddles are r²SCAN+rVV10's. The slab is periodic in its plane, so two bonded atoms may be printed a cell apart.", "the path's start": "O57 5.35 11.01 11.77; Si61 7.48 13.95 11.80; O78 3.91 13.10 12.36; Si81 5.20 12.24 12.80; O85 6.53 13.15 12.84; F101 4.99 11.70 14.26; Cl105 6.46 14.60 15.40; F106 5.08 15.10 14.45; F107 6.06 15.74 16.46; F108 7.78 14.20 16.39", "the saddle": "O57 5.61 11.39 11.65; Si61 7.43 13.97 11.81; O78 3.90 13.26 12.38; Si81 5.01 12.21 12.96; O85 6.48 13.25 12.94; F101 4.18 10.92 13.48; Cl105 6.63 13.93 14.99; F106 5.02 12.65 14.64; F107 6.37 14.20 16.61; F108 7.99 14.83 14.93", "the path's end": "O57 5.43 11.15 11.75; Si61 7.57 14.19 11.76; O78 3.75 12.98 12.49; Si81 4.61 11.72 13.00; O85 6.60 13.78 12.99; F101 3.63 10.59 13.52; Cl105 7.28 13.61 14.67; F106 5.44 11.95 14.32; F107 7.92 13.53 16.27; F108 8.04 15.04 14.52"}, "run_times": ["search for the lowest product with the learned potential PET-MAD and D3(BJ), 2 runs (108 atoms): 384 to 428 s each on 16 vCPUs (AMD EPYC).", "search for the step's paths with the learned potential PET-MAD and D3(BJ) (108 atoms): 2,833 s on 16 vCPUs (AMD EPYC).", "starts for a second search with the learned potential PET-MAD and D3(BJ) (108 atoms): 447 s on 8 vCPUs (AMD EPYC).", "searches for saddles and their ends with a learned potential, and not DFT (108 atoms): 74 s on one shared H100.", "single points on a second search's paths with the learned potential PET-MAD and D3(BJ) (108 atoms): 50 s on 4 vCPUs (AMD EPYC).", "first guesses at the step's saddles with the learned potential PET-MAD and D3(BJ) (108 atoms): 566 s on 16 vCPUs (AMD EPYC).", "relaxations with a learned potential, and not DFT (108 atoms): 28 s on one shared H100.", "checks of the proposed structures with the learned potential PET-MAD and D3(BJ) (108 atoms): 26 s on 8 vCPUs (Intel Xeon).", "single points of a molecule or a capped cluster in HSE06-D3(BJ), ωB97M-V, r²SCAN+rVV10, in a triple-zeta basis, in PySCF, 5 runs (4 to 15 atoms): 24 to 181 s each on 8 vCPUs (AMD EPYC, Intel Xeon).", "CCSD(T) of a molecule or a capped cluster in a triple-zeta basis, with MP2 in a quadruple-zeta one, in PySCF, 2 runs (4 to 11 atoms): 34 to 132 s each on 8 vCPUs (AMD EPYC).", "CCSD(T) of a molecule or a capped cluster in a triple-zeta basis, with MP2 in a quadruple-zeta one, in PySCF, 3 runs (15 atoms): 1,066 to 1,888 s each on 16 vCPUs (AMD EPYC)."]}